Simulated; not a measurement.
{"material": "Hf0.5Zr0.5O2 with Sr on 3.12% of the cation sites and compensating vacancies on 1.56% of the O sites, as a (111) film at 0% biaxial strain", "wanted": "its permittivity, stiffness and piezoelectric constants", "series": ["Fluorite oxides with 1 Sr on cation sites and 1 anion vacancy, in a cell of 32 formula units, as a (111) film at 0% strain: the host changes", "Hf0.5Zr0.5O2 with 1 X on cation sites and 1 anion vacancy, in a cell of 32 formula units, as a (111) film at 0% strain: the element X changes", "Hf0.5Zr0.5O2 with n Sr on cation sites and n anion vacancies, in a cell of 32 formula units, as a (111) film at 0% strain: the number n changes", "Hf0.5Zr0.5O2 with 1 Sr on cation sites and 1 anion vacancy, in a cell of 32 formula units, as a (111) film: the strain changes"], "method": "Plane-wave PAW DFT in our DFT code, at 0 K, in a neutral periodic cell of 32 formula units, Zr16Hf15SrO63, with a smooth cutoff centred at 570 eV (510 in HSE06). Structures were searched with the learned potential PET-MAD, and relaxed on the forces of r²SCAN+rVV10. The cations are in one fixed quasi-random arrangement. Vacancies and guest anions are on the lowest sites that a search of each stress-free phase found. The search for the tetragonal phase leans against forms in which Hf and Zr lose their eighth bond, so such a form can lie lower. The film is a bulk cell with no surfaces, whose plane is held at this strain from the same composition's stress-free polar phase (positive is tensile). It can stretch and shear out of that plane. The other phases are clamped to that plane, each in the lowest of the orientations that fit it best. One that wasn't found may last in an orientation that fits less well. Values in r²SCAN, PBEsol and LDA are each relaxed again in that functional, on its own lattice. Gaps are between the last filled and the first empty level on four k-points that include Γ, after a search for lower electronic states, and HSE06's are on the r²SCAN+rVV10 structures. Optical permittivities and Born charges are by perturbation theory, on k-points that our DFT code refines. The ions' harmonic response, the stiffness and the Berry phases are by finite differences on the k-point (¼, ¼, ¼).", "definitions": "Permittivities are relative and at fixed strain, stiffnesses are at fixed field, and piezoelectric constants are the proper ones. All are those of one domain, with no part from moving walls, hopping defects or a change of phase. Axes 1, 2 and 3 are x, y and z, which lie along or near each cell's a, b and c. In the polar phase a is the long axis, and c points along the polarisation as counted from the fluorite structure. The tetragonal phase has a cell like the fluorite's, and its fourfold axis is that of its largest shift, which is usually a. d33f is along the normal of the film, with the plane across it clamped. A mean is a third of the trace. Stiffnesses are the slopes of the stress in the strained state, and C13 is that of σ3. The effective polar frequency is that at which one vibration with all the Born charges' strength would give the ions' part of the permittivity. The shifts are means along axis 3, for a field or a strain along it, and linearity is tested only there. Coordinations are Hoppe's effective ones.", "known_errors": ["Mean errors of r²SCAN+rVV10 against measurements at room temperature, with marks that were set beforehand: monoclinic and polar fluorites' static permittivity, 17% on 4 values (mark 25%); bulk yttria-stabilised zirconia's static permittivity, 21% on 4 values (mark 20%) and 44% on 1 change with doping, which misses; doped tetragonal and cubic films' static permittivity, 41% on 6 values (mark 25%), which misses; yttria-stabilised zirconia's optical permittivity, 9% on 1 value (mark 10%).", "For HfO2 and its alloys alone, the sizes were off by these amounts: static permittivity −31 to +145% (8 values).", "For ZrO2 and its alloys alone, the sizes were off by these amounts: static permittivity −11 to +27% (6 values); optical permittivity +9% (1 value).", "Laboratories differ by up to about half on these permittivities. Stiffnesses, piezoelectric constants, strained films and uncompensated vacancies weren't checked against measurements.", "Against denser k-meshes, in one or two doped cells, the semilocal permittivities, stiffnesses and e33 moved by 0.2% at most, and the shears' e by under 2%, but the one k-point splits tetragonal HfO2's two equal principal values by up to 6%.", "In 16 polar cells VASP, along our DFT code's patterns of shifts, differed on average by 2.9% in the ions' part of ε33, 3.7% in e33 and 0.6% in C33.", "In 3 doped hafnias, the standard deviation between two or three quasi-random arrangements was 0 to 2% in the monoclinic phase's mean static permittivity, 1 to 5% in the polar one's, 18 to 39% in the tetragonal one's and 7 to 43% in e33.", "In 5 doped zirconias, the standard deviation between two or three quasi-random arrangements was 0 to 1% in the monoclinic phase's mean static permittivity, 1 to 10% in the polar one's, 2 to 7% in the tetragonal one's and 3 to 32% in e33."], "doubts": ["Some of these results are doubtful; see the notes after them."], "phases": {"polar orthorhombic (Pca2₁)": {"mean_static_permittivity": {"r²SCAN+rVV10": 23.1, "r²SCAN": 23.9, "PBEsol": 24.5, "LDA": 23.0}, "static_permittivity_normal_to_the_film": {"r²SCAN+rVV10": 23.4, "r²SCAN": 24.2, "PBEsol": 24.8, "LDA": 23.3}, "static_permittivity_11_22_33": {"r²SCAN+rVV10": [20.3, 24.4, 24.8], "r²SCAN": [20.8, 25.3, 25.5], "PBEsol": [21.5, 26.2, 25.7], "LDA": [20.3, 24.6, 24.2]}, "mean_optical_permittivity": {"r²SCAN+rVV10": 4.84, "r²SCAN": 4.82, "PBEsol": 5.27, "LDA": 5.27}, "e33_C_per_m2": {"r²SCAN+rVV10": -1.49, "r²SCAN": -1.32, "PBEsol": -1.39, "LDA": -1.61}, "e31_C_per_m2": {"r²SCAN+rVV10": -1.44, "r²SCAN": -1.69, "PBEsol": -1.37, "LDA": -1.04}, "e32_C_per_m2": {"r²SCAN+rVV10": -1.72, "r²SCAN": -1.7, "PBEsol": -1.62, "LDA": -1.6}, "e15_C_per_m2": {"r²SCAN+rVV10": -0.23, "r²SCAN": -0.29, "PBEsol": -0.23, "LDA": -0.15}, "e24_C_per_m2": {"r²SCAN+rVV10": 0.61, "r²SCAN": 0.6, "PBEsol": 0.65, "LDA": 0.68}, "d33f_pm_per_V": {"r²SCAN+rVV10": -2.61, "r²SCAN": -2.87, "PBEsol": -2.52, "LDA": -2.18}, "C11_C22_C33_GPa": {"r²SCAN+rVV10": [375, 378, 373], "r²SCAN": [354, 378, 377], "PBEsol": [361, 364, 361], "LDA": [395, 381, 372]}, "C23_C13_C12_GPa": {"r²SCAN+rVV10": [123, 114, 145], "r²SCAN": [123, 106, 136], "PBEsol": [122, 114, 143], "LDA": [129, 130, 161]}, "C44_C55_C66_GPa": {"r²SCAN+rVV10": [89, 86, 120], "r²SCAN": [87, 80, 115], "PBEsol": [83, 80, 113], "LDA": [87, 88, 122]}, "gap_eV": {"r²SCAN+rVV10": 4.05, "r²SCAN": 4.09, "PBEsol": 3.59, "LDA": 3.56, "HSE06": 5.16}, "lattice_constants_A": {"r²SCAN+rVV10": [5.26, 5.048, 5.086], "r²SCAN": [5.275, 5.06, 5.102], "PBEsol": [5.251, 5.043, 5.079], "LDA": [5.206, 5.006, 5.037]}, "what_explains_them_in_r²SCAN+rVV10": {"volume_per_cation_site_A3": 33.76, "density_g_per_cm3": 8.042, "by_element": {"Sr": {"coordination": 6.3, "bond_A": 2.441, "bader_charge_e": 1.59, "mean_born_charge_e": 2.65, "shift_against_O_pm_per_MV_per_cm": 0.81, "shift_against_O_pm_per_percent_of_strain": -2.38}, "Hf": {"coordination": 6.7, "bond_A": 2.129, "bader_charge_e": 2.73, "mean_born_charge_e": 5.23, "shift_against_O_pm_per_MV_per_cm": 0.81, "shift_against_O_pm_per_percent_of_strain": -1.05}, "Zr": {"coordination": 6.6, "bond_A": 2.143, "bader_charge_e": 2.69, "mean_born_charge_e": 5.3, "shift_against_O_pm_per_MV_per_cm": 0.86, "shift_against_O_pm_per_percent_of_strain": -1.13}, "O": {"coordination": 3.4, "bond_A": 2.137, "bader_charge_e": -1.36, "mean_born_charge_e": -2.63}}, "mean_stress_in_the_plane_GPa": 0.0, "anions'_mean_polar_shift_A": 0.281, "vacancies'_and_guest_anions'_sites": [{"what": "anion vacancy", "bonded_sites": ["Hf", "Sr", "Zr"], "nearest_dopant_A": 2.0}], "effective_polar_frequency_per_cm": 303, "ions'_part_of_the_permittivity_33": {"linear": 20.0, "between fields of ±1 MV/cm": 20.0}, "with_the_ions_clamped": {"e33_C_per_m2": 0.59, "C33_GPa": 426}, "ions'_part_of_e33_C_per_m2": {"linear": -2.09, "between strains of ±0.5%": -2.09}}}, "tetragonal (P4₂/nmc)": {"orientation": "It has its fourfold axis at about 55° to the film's normal.", "mean_static_permittivity": {"r²SCAN+rVV10": 56.3, "r²SCAN": 37.6, "PBEsol": 52.1, "LDA": 42.5}, "static_permittivity_normal_to_the_film": {"r²SCAN+rVV10": 60.7, "r²SCAN": 38.6, "PBEsol": 54.7, "LDA": 44.1}, "static_permittivity's_principal_values": {"r²SCAN+rVV10": [22.1, 63.4, 83.5], "r²SCAN": [22.2, 41.9, 48.8], "PBEsol": [22.1, 64.3, 70.1], "LDA": [21.7, 50.2, 55.5]}, "mean_optical_permittivity": {"r²SCAN+rVV10": 4.88, "r²SCAN": 4.83, "PBEsol": 5.31, "LDA": 5.34}, "gap_eV": {"r²SCAN+rVV10": 4.55, "r²SCAN": 4.51, "PBEsol": 4.03, "LDA": 3.98, "HSE06": 5.7}, "lattice_constants_A": {"r²SCAN+rVV10": [5.194, 5.083, 5.083], "r²SCAN": [5.225, 5.105, 5.101], "PBEsol": [5.175, 5.077, 5.075], "LDA": [5.118, 5.033, 5.034]}, "share_of_Hf_and_Zr_with_eight_bonds_of_those_that_vacancies_allow": {"r²SCAN+rVV10": 0.81, "r²SCAN": 0.44, "PBEsol": 0.81, "LDA": 0.88}, "what_explains_them_in_r²SCAN+rVV10": {"angles_deg": [89.6, 90.8, 90.4], "volume_per_cation_site_A3": 33.55, "density_g_per_cm3": 8.093, "by_element": {"Sr": {"coordination": 7.3, "bond_A": 2.47, "bader_charge_e": 1.59, "mean_born_charge_e": 2.6, "shift_against_O_pm_per_MV_per_cm": 2.35}, "Hf": {"coordination": 6.5, "bond_A": 2.131, "bader_charge_e": 2.73, "mean_born_charge_e": 5.27, "shift_against_O_pm_per_MV_per_cm": 2.77}, "Zr": {"coordination": 6.6, "bond_A": 2.149, "bader_charge_e": 2.7, "mean_born_charge_e": 5.39, "shift_against_O_pm_per_MV_per_cm": 2.81}, "O": {"coordination": 3.3, "bond_A": 2.145, "bader_charge_e": -1.36, "mean_born_charge_e": -2.66}}, "mean_stress_in_the_plane_GPa": -0.3, "anions'_mean_tetragonal_shift_along_a_b_c_A": [0.26, 0.01, 0.02], "vacancies'_and_guest_anions'_sites": [{"what": "anion vacancy", "bonded_sites": ["Hf", "Hf", "Sr", "Zr"], "nearest_dopant_A": 2.1}], "effective_polar_frequency_per_cm": 182, "ions'_part_of_the_permittivity_33": {"linear": 69.8, "between fields of ±1 MV/cm": 67.3}}}, "monoclinic (P2₁/c)": {"orientation": "It has its long axis (when stress-free) at about 55° to the film's normal, its twofold axis at about 55° to the film's normal and the normal within its acute angle.", "mean_static_permittivity": {"r²SCAN+rVV10": 31.5, "r²SCAN": 27.3, "PBEsol": 27.7}, "static_permittivity_normal_to_the_film": {"r²SCAN+rVV10": 25.3, "r²SCAN": 22.7, "PBEsol": 23.5}, "static_permittivity's_principal_values": {"r²SCAN+rVV10": [17.0, 24.4, 52.9], "r²SCAN": [16.9, 24.7, 40.4], "PBEsol": [17.6, 24.8, 40.6]}, "mean_optical_permittivity": {"r²SCAN+rVV10": 4.67, "r²SCAN": 4.64, "PBEsol": 5.06}, "gap_eV": {"r²SCAN+rVV10": 4.24, "r²SCAN": 4.27, "PBEsol": 3.79, "HSE06": 5.34}, "lattice_constants_A": {"r²SCAN+rVV10": [5.082, 5.176, 5.402], "r²SCAN": [5.094, 5.192, 5.432], "PBEsol": [5.079, 5.174, 5.403]}, "no_value": {"LDA": "It relaxed to a structure nearer to the polar phase. It ended 0.34 Å rms from the pure polar phase, with 7 atoms over 0.7 Å from its sites, and 40% of the way to the monoclinic phase."}, "what_explains_them_in_r²SCAN+rVV10": {"angles_deg": [85.2, 88.5, 90.6], "volume_per_cation_site_A3": 35.39, "density_g_per_cm3": 7.671, "by_element": {"Sr": {"coordination": 6.2, "bond_A": 2.424, "bader_charge_e": 1.6, "mean_born_charge_e": 2.66, "shift_against_O_pm_per_MV_per_cm": 0.67}, "Hf": {"coordination": 6.1, "bond_A": 2.109, "bader_charge_e": 2.72, "mean_born_charge_e": 5.21, "shift_against_O_pm_per_MV_per_cm": 0.56}, "Zr": {"coordination": 6.1, "bond_A": 2.129, "bader_charge_e": 2.69, "mean_born_charge_e": 5.28, "shift_against_O_pm_per_MV_per_cm": 0.54}, "O": {"coordination": 3.1, "bond_A": 2.124, "bader_charge_e": -1.36, "mean_born_charge_e": -2.62}}, "mean_stress_in_the_plane_GPa": 2.4, "vacancies'_and_guest_anions'_sites": [{"what": "anion vacancy", "bonded_sites": ["Hf", "Sr", "Zr"], "nearest_dopant_A": 2.1}], "effective_polar_frequency_per_cm": 247, "ions'_part_of_the_permittivity_33": {"linear": 13.6, "between fields of ±1 MV/cm": 13.6}}}}, "r²SCAN+rVV10_structure_of_the_polar_phase": {"cell_A": [[10.52, 0.005, -0.002], [-0.003, 10.097, -0.002], [-0.003, 0.005, 10.172]], "fractional_positions": {"Sr": "0.0001 0.0118 0.0018", "Hf": "0.9816 0.9893 0.5012; 0.0146 0.7577 0.2500; 0.9813 0.4954 0.5026; 0.0147 0.2603 0.7429; 0.7330 0.7588 0.5005; 0.7290 0.2561 0.4991; 0.5174 0.7571 0.7503; 0.5156 0.7581 0.2502; 0.4883 0.4945 0.9986; 0.4828 0.4917 0.4978; 0.5167 0.2581 0.7478; 0.2635 0.9864 0.2538; 0.2348 0.7552 0.0001; 0.2310 0.7582 0.5008; 0.2522 0.2625 0.9878", "Zr": "0.0132 0.7590 0.7533; 0.9849 0.4849 0.9982; 0.0095 0.2658 0.2692; 0.7666 0.9898 0.7486; 0.7653 0.9885 0.2502; 0.7388 0.7607 0.0019; 0.7643 0.4899 0.7509; 0.7639 0.4931 0.2486; 0.7301 0.2560 0.0001; 0.4833 0.9881 0.0001; 0.4821 0.9881 0.5015; 0.5133 0.2571 0.2503; 0.2630 0.9855 0.7542; 0.2656 0.4942 0.7456; 0.2641 0.4924 0.2462; 0.2356 0.2555 0.4977", "O": "0.8643 0.8521 0.8705; 0.8815 0.8529 0.6229; 0.8673 0.8542 0.3783; 0.8759 0.8415 0.1322; 0.9340 0.5847 0.8202; 0.8160 0.5906 0.5699; 0.9326 0.5879 0.3218; 0.8153 0.5823 0.0653; 0.8675 0.3483 0.8744; 0.8815 0.3555 0.6232; 0.8631 0.3558 0.3786; 0.8880 0.3494 0.1270; 0.9270 0.0934 0.7881; 0.8107 0.0847 0.5540; 0.9380 0.0855 0.3104; 0.8034 0.0954 0.0774; 0.6144 0.8933 0.8761; 0.6311 0.8913 0.6247; 0.6143 0.8912 0.3757; 0.6305 0.8942 0.1259; 0.6824 0.6584 0.8184; 0.5658 0.6578 0.5691; 0.6825 0.6593 0.3206; 0.5674 0.6587 0.0729; 0.6150 0.3945 0.8731; 0.6319 0.3924 0.6240; 0.6140 0.3938 0.3751; 0.6335 0.3928 0.1244; 0.6770 0.1576 0.8196; 0.5637 0.1576 0.5713; 0.6801 0.1596 0.3206; 0.5543 0.1607 0.0683; 0.3695 0.8515 0.8765; 0.3807 0.8528 0.6272; 0.3652 0.8515 0.3763; 0.3850 0.8558 0.1261; 0.4342 0.5910 0.8202; 0.3172 0.5903 0.5676; 0.4318 0.5880 0.3167; 0.3169 0.5849 0.0670; 0.3717 0.3580 0.8679; 0.3851 0.3541 0.6200; 0.3632 0.3561 0.3699; 0.3871 0.3570 0.1191; 0.4233 0.0958 0.8255; 0.3133 0.0883 0.5728; 0.4293 0.0882 0.3210; 0.2932 0.0872 0.0718; 0.1274 0.8801 0.8706; 0.1294 0.8955 0.6238; 0.1148 0.8928 0.3774; 0.1426 0.8754 0.1347; 0.1811 0.6515 0.8243; 0.0678 0.6579 0.5730; 0.1832 0.6565 0.3252; 0.0720 0.6430 0.0796; 0.1213 0.3899 0.8745; 0.1336 0.3924 0.6231; 0.1149 0.3993 0.3762; 0.1322 0.3533 0.1215; 0.1689 0.1502 0.8359; 0.0634 0.1634 0.5611; 0.1789 0.1570 0.3173"}}, "notes_on_the_results": {"doubts": ["In r²SCAN the tetragonal cell has distorted with the cell's own period, and only 44% of the Hf and Zr that could have eight bonds keep them. That can halve its permittivity. The other methods are in a less distorted form.", "In every method the monoclinic cell lies 28 to 33% of the way from the pure phase to the polar phase, so its permittivity can be far from an undistorted one's."]}, "run_times": ["one phase's search with PET-MAD, and its r²SCAN+rVV10 relaxations in our DFT code, 3 runs (95 atoms): 459 to 1,059 s each on 4 vCPUs (AMD EPYC).", "one phase's search with PET-MAD, and its r²SCAN+rVV10 relaxations in our DFT code, 3 runs (95 atoms): 551 to 1,806 s each on 8 vCPUs (AMD EPYC).", "one phase's r²SCAN+rVV10 relaxations in our DFT code as a clamped film, with starts and steps from PET-MAD, 3 runs (95 atoms): 139 to 532 s each on 8 vCPUs (Intel Xeon).", "r²SCAN+rVV10 relaxations and responses to fields and strains, for 3 phases, in our DFT code (95 atoms): 2,686 s on 16 vCPUs (AMD EPYC).", "the phases relaxed again in r²SCAN, in our DFT code, with steps from PET-MAD (95 atoms): 281 s on 8 vCPUs (Intel Xeon).", "r²SCAN relaxations and responses to fields and strains, for 3 phases, in our DFT code (95 atoms): 2,060 s on 16 vCPUs (Intel Xeon).", "the phases relaxed again in PBEsol, in our DFT code, with steps from PET-MAD (95 atoms): 283 s on 8 vCPUs (Intel Xeon).", "PBEsol relaxations and responses to fields and strains, for 3 phases, in our DFT code (95 atoms): 3,202 s on 16 vCPUs (Intel Xeon).", "the phases relaxed again in LDA, in our DFT code, with steps from PET-MAD (95 atoms): 1,375 s on 8 vCPUs (Intel Xeon).", "LDA relaxations and responses to fields and strains, for 2 phases, in our DFT code (95 atoms): 749 s on 16 vCPUs (AMD EPYC).", "HSE06 single points in our DFT code, with a search for lower electronic states (95 atoms): 1,218 s on 16 vCPUs (AMD EPYC)."]}